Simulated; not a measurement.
{"formula": "MnRhIrO6", "space_group": "P-31c", "property": "band gap", "method": {"name": "HSE06, without phonons or spin–orbit coupling", "program": "dft", "known_error": "In our tests HSE06 and r²SCAN disagreed on which magnets are half-metals, as on Co₂MnSi and Co₂FeSi, and we have no test of one spin's gap against measurement."}, "notes": ["HSE06 exaggerates a metal's splitting of the spins, and can make a half-metal of one that really has no such gap, or no moments.", "The calculation keeps the crystal's symmetry, so it could miss a gap that needs orbitals or charges to order, or atoms to pair.", "Spin–orbit coupling, which is left out, can open a gap in a partly filled 4d or 5d shell.", "An atomic sphere holds only a third to three quarters of a 4d or 5d ion's spin.", "The remaining notes are on the crystal's structure and ground state.", "The magnetic orders were compared without spin–orbit coupling, which is strong on Rh and Ir, and can change which is lowest.", "r²SCAN+U can choose the wrong magnetic order, or give one to a crystal that really has none."], "caution": "The crystal's structure or ground state is in some doubt; see the notes after the results.", "structure": {"cell": {"a": 5.034, "c": 8.692}, "sites": [["Mn", "2b", 0, 0, 0], ["Rh", "2c", "1/3", "2/3", 0.25], ["Ir", "2d", "2/3", "1/3", 0.25], ["O", "12i", 0.0043, 0.3487, 0.6265]], "relaxed_in": "r²SCAN+U (U = 1.7 eV on Mn)", "starting_structure": "a calculated one from the Alexandria database"}, "values": {"band_gap_eV": 0.0, "gap_of_one_spin_eV": 3.8, "sizes_of_the_largest_moments_within_atomic_spheres_μB": {"Mn": 3.72, "Ir": 0.93, "Rh": 0.34, "O": 0.24}}, "ground_state": {"method": "r²SCAN+U", "program": "dft", "energy_above_hull_meV_per_atom": 153, "band_gap_eV": 0.0, "band_gap_with_spin_orbit_eV": 0.0, "magnetic_order": "ferrimagnetic", "kind_of_order_is_decided_in_this_method": false}, "notes_on_the_results": {"notes": ["It is a half-metal in HSE06: the minority spin has a gap of 3.80 eV, with the Fermi level about 0.8 eV above the gap's lower edge.", "In r²SCAN+U it is a half-metal too.", "The remaining notes are on the crystal's structure and ground state.", "The crystal comes out as a metal with its U, which suits insulators: a U favours moments, and an order of charges or orbitals that would open a gap can be missed."]}, "run_times": {"this_property": ["HSE06 single point with band energies, 2 runs (18 atoms, 75 k-points, bands at 12 k-points, spin-polarised): 86 to 94 s each on 16 vCPUs (AMD EPYC).", "PBEsol+U single point, 8 runs (18 atoms, 18 k-points, spin-polarised): 7 to 13 s each on 4 vCPUs (AMD EPYC), summing to 80 s.", "PBEsol+U search for the lowest filling of the orbitals (18 atoms, 18 k-points, spin-polarised, light settings): 12 s on 4 vCPUs (AMD EPYC).", "Together these used 54 vCPU-minutes."]}}